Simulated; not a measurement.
{"series": "Cl on the dangling bonds in a stack of HfO₂/SiO₂ on Si₀.₇₅Ge₀.₂₅(001)", "what_changes": "the site", "about": "These values are gathered from the members' own records, and the series may have further members that aren't given here. A pair of members is compared in the methods that have both. The methods disagree on it if two put it in opposite orders, each by more than any stated margin, and it's otherwise too close to tell if one is within that margin. Signs are counted likewise. A percentage is null where the mean size is within the margin. Agreement between methods doesn't show that they're right.", "quantities": [{"quantity": "the binding energy against the free atoms or radicals, in eV, with the Fermi level at mid-gap in Si₀.₇₅Ge₀.₂₅", "methods_and_checks": ["Plane-wave PAW DFT, with waves that fade out about a cutoff of 510 eV and end at 561, the one k-point (¼, ¼, ¼) and 0.01 eV of Gaussian smearing. The meta-GGA r²SCAN and the screened hybrid HSE06 each relaxed all the atoms, at a fixed lattice. The learned potential PET-MAD proposed the forms. Each defect is in its lowest held charge, and a group such as OH is whole unless a note says otherwise. A layer's band edges are calculated apart, in the same functional on a k-mesh, and lined up by the potential at its inner atoms. They are the bulk material's, and lack a thin layer's confinement, though a monolayer's are those of the lone sheet. A crystal's have r²SCAN's shift from spin–orbit coupling, which nothing else has, and a glass's lie in the tails of its bands. Against 10 measured activation energies of H₂'s reaction with dangling bonds and of the H's loss, with zero-point terms, HSE06 was 0.35 eV off on average (16% of their size). That missed our marks, but beat predicting no change between like cases. The others' mean misses were: HISS 0.36 eV (17%), r²SCAN 0.39 eV (18%). At the Si and Ge of a channel, its barriers counted from H₂ in the gas were on average 0.33 eV too low (21%), and its energies to free an H atom 0.48 eV too high (18%). Some of the measured barriers count from H₂ dissolved in the oxide, which could move that first error by 0.1 eV (6%) either way. Those are all in Si, SiGe, SiC or SiO₂, and no other material's, passivant's or step's energy was checked. r²SCAN's anharmonic X–H stretches were on average 2.6% from 12 measured ones, some of them on free surfaces. That failed our check, as it did no better between like cases than predicting no change. Against 10 measured levels of dangling bonds at Si and SiC under SiO₂, HSE06 was 0.58 eV off on average (28% of the gap). That failed our check, as it did no better between like cases than predicting no change. On Si its +1/0 levels were on average 0.31 eV too low (28%), and its 0/−1 levels 0.13 eV too high (12%). On SiC those of a C adatom over a second-layer C, which may not be the measured centre, were 2.01 eV too high (62%). Against 46 measured levels of main-group defects in bulk crystals, placed in the middle of such stacks' channels, HSE06 gave a value for 43, and was 0.13 eV off on average (7% of the gap). That missed our marks, but beat predicting no change between like cases. Against 24 measured levels of transition metals placed likewise, HSE06 was 0.18 eV off on average (13% of the gap). That passed our check. Against 9 measured levels in insulators, which are less surely assigned, HSE06 gave a value for 7, and was 0.54 eV off on average (8% of the insulator's calculated gap), mostly too low. That missed our marks, but beat predicting no change between like cases. Against 36 measured valence offsets at insulators, HSE06 was 0.73 eV off on average (36% of their size), mostly too low. That missed our marks, but beat predicting no change between like cases. HSE06's isotropic hyperfine couplings were a median of 22% from 9 measured ones. That missed our marks, but beat predicting no change between like cases. For HfO₂/SiO₂ on Si₀.₇₅Ge₀.₂₅(001), the HSE06 barrier for holes from amorphous HfO₂ into amorphous SiO₂, as a mean over its interfaces, is 0.54 eV (53%) under the median of 2 laboratories' measurements. "], "members": [{"member": "a dangling bond on Si, backed by one Ge, one O and one Si, at H102, 0.6 Å into the Si₀.₇₅Ge₀.₂₅ from interface 1, the upper (001) face of Si₀.₇₅Ge₀.₂₅ under SiO₂", "note": "The stack was built round an H atom at this site, so a larger passivant may have less room than one that was there as the insulator grew.", "HSE06": 3.77, "HISS": 3.83, "r²SCAN": 3.94}, {"member": "a dangling bond on Si, backed by two Ge and one O, at H114, 0.4 Å into the Si₀.₇₅Ge₀.₂₅ from interface 4, the lower (001) face of Si₀.₇₅Ge₀.₂₅ under SiO₂", "note": "The stack was built round an H atom at this site, so a larger passivant may have less room than one that was there as the insulator grew.", "HSE06": 4.35, "HISS": 4.4, "r²SCAN": 4.49}, {"member": "a dangling bond on Si, backed by two Ge and one Si, at H116, 0.6 Å into the Si₀.₇₅Ge₀.₂₅ from interface 4, the lower (001) face of Si₀.₇₅Ge₀.₂₅ under SiO₂", "note": "The stack was built round an H atom at this site, so a larger passivant may have less room than one that was there as the insulator grew.", "HSE06": 3.03, "HISS": 3.09, "r²SCAN": 3.22}, {"member": "a dangling bond on Si, backed by two Si and one Ge, at H104, 0.5 Å into the Si₀.₇₅Ge₀.₂₅ from interface 1, the upper (001) face of Si₀.₇₅Ge₀.₂₅ under SiO₂", "note": "The stack was built round an H atom at this site, so a larger passivant may have less room than one that was there as the insulator grew.", "HSE06": 4.04, "HISS": 4.08, "r²SCAN": 4.15}], "agreement": {"margin": 0.05, "all methods": {"on_each_member's_sign": {"agree": 4, "disagree": 0}, "on_each_pair's_order": {"agree": 6, "disagree": 0}}, "HISS against HSE06": {"on_each_member's_sign": {"agree": 4, "disagree": 0}, "on_each_pair's_order": {"agree": 6, "disagree": 0}, "mean_difference": 0.0525, "mean_absolute_difference_as_percent_of_the_mean_size": 1.4, "mean_absolute_difference_in_changes_between_members_as_percent_of_their_mean_size": 1.7}, "r²SCAN against HSE06": {"on_each_member's_sign": {"agree": 4, "disagree": 0}, "on_each_pair's_order": {"agree": 6, "disagree": 0}, "mean_difference": 0.153, "mean_absolute_difference_as_percent_of_the_mean_size": 4.0, "mean_absolute_difference_in_changes_between_members_as_percent_of_their_mean_size": 6.4}}}, {"quantity": "the energy that passivation takes up, in eV, with atoms exchanged with their elements and the Fermi level at mid-gap in Si₀.₇₅Ge₀.₂₅", "methods_and_checks": ["Plane-wave PAW DFT, with waves that fade out about a cutoff of 510 eV and end at 561, the one k-point (¼, ¼, ¼) and 0.01 eV of Gaussian smearing. The meta-GGA r²SCAN and the screened hybrid HSE06 each relaxed all the atoms, at a fixed lattice. The learned potential PET-MAD proposed the forms. Each defect is in its lowest held charge, and a group such as OH is whole unless a note says otherwise. A layer's band edges are calculated apart, in the same functional on a k-mesh, and lined up by the potential at its inner atoms. They are the bulk material's, and lack a thin layer's confinement, though a monolayer's are those of the lone sheet. A crystal's have r²SCAN's shift from spin–orbit coupling, which nothing else has, and a glass's lie in the tails of its bands. Against 10 measured activation energies of H₂'s reaction with dangling bonds and of the H's loss, with zero-point terms, HSE06 was 0.35 eV off on average (16% of their size). That missed our marks, but beat predicting no change between like cases. The others' mean misses were: HISS 0.36 eV (17%), r²SCAN 0.39 eV (18%). At the Si and Ge of a channel, its barriers counted from H₂ in the gas were on average 0.33 eV too low (21%), and its energies to free an H atom 0.48 eV too high (18%). Some of the measured barriers count from H₂ dissolved in the oxide, which could move that first error by 0.1 eV (6%) either way. Those are all in Si, SiGe, SiC or SiO₂, and no other material's, passivant's or step's energy was checked. r²SCAN's anharmonic X–H stretches were on average 2.6% from 12 measured ones, some of them on free surfaces. That failed our check, as it did no better between like cases than predicting no change. Against 10 measured levels of dangling bonds at Si and SiC under SiO₂, HSE06 was 0.58 eV off on average (28% of the gap). That failed our check, as it did no better between like cases than predicting no change. On Si its +1/0 levels were on average 0.31 eV too low (28%), and its 0/−1 levels 0.13 eV too high (12%). On SiC those of a C adatom over a second-layer C, which may not be the measured centre, were 2.01 eV too high (62%). Against 46 measured levels of main-group defects in bulk crystals, placed in the middle of such stacks' channels, HSE06 gave a value for 43, and was 0.13 eV off on average (7% of the gap). That missed our marks, but beat predicting no change between like cases. Against 24 measured levels of transition metals placed likewise, HSE06 was 0.18 eV off on average (13% of the gap). That passed our check. Against 9 measured levels in insulators, which are less surely assigned, HSE06 gave a value for 7, and was 0.54 eV off on average (8% of the insulator's calculated gap), mostly too low. That missed our marks, but beat predicting no change between like cases. Against 36 measured valence offsets at insulators, HSE06 was 0.73 eV off on average (36% of their size), mostly too low. That missed our marks, but beat predicting no change between like cases. HSE06's isotropic hyperfine couplings were a median of 22% from 9 measured ones. That missed our marks, but beat predicting no change between like cases. For HfO₂/SiO₂ on Si₀.₇₅Ge₀.₂₅(001), the HSE06 barrier for holes from amorphous HfO₂ into amorphous SiO₂, as a mean over its interfaces, is 0.54 eV (53%) under the median of 2 laboratories' measurements. "], "members": [{"member": "a dangling bond on Si, backed by one Ge, one O and one Si, at H102, 0.6 Å into the Si₀.₇₅Ge₀.₂₅ from interface 1, the upper (001) face of Si₀.₇₅Ge₀.₂₅ under SiO₂", "note": "The stack was built round an H atom at this site, so a larger passivant may have less room than one that was there as the insulator grew.", "HSE06": -2.46, "HISS": -2.63, "r²SCAN": -2.65}, {"member": "a dangling bond on Si, backed by two Ge and one O, at H114, 0.4 Å into the Si₀.₇₅Ge₀.₂₅ from interface 4, the lower (001) face of Si₀.₇₅Ge₀.₂₅ under SiO₂", "note": "The stack was built round an H atom at this site, so a larger passivant may have less room than one that was there as the insulator grew.", "HSE06": -3.05, "HISS": -3.2, "r²SCAN": -3.19}, {"member": "a dangling bond on Si, backed by two Ge and one Si, at H116, 0.6 Å into the Si₀.₇₅Ge₀.₂₅ from interface 4, the lower (001) face of Si₀.₇₅Ge₀.₂₅ under SiO₂", "note": "The stack was built round an H atom at this site, so a larger passivant may have less room than one that was there as the insulator grew.", "HSE06": -1.73, "HISS": -1.88, "r²SCAN": -1.93}, {"member": "a dangling bond on Si, backed by two Si and one Ge, at H104, 0.5 Å into the Si₀.₇₅Ge₀.₂₅ from interface 1, the upper (001) face of Si₀.₇₅Ge₀.₂₅ under SiO₂", "note": "The stack was built round an H atom at this site, so a larger passivant may have less room than one that was there as the insulator grew.", "HSE06": -2.74, "HISS": -2.87, "r²SCAN": -2.86}], "agreement": {"margin": 0.05, "all methods": {"on_each_member's_sign": {"agree": 4, "disagree": 0}, "on_each_pair's_order": {"agree": 6, "disagree": 0}}, "HISS against HSE06": {"on_each_member's_sign": {"agree": 4, "disagree": 0}, "on_each_pair's_order": {"agree": 6, "disagree": 0}, "mean_difference": -0.15, "mean_absolute_difference_as_percent_of_the_mean_size": 6.0, "mean_absolute_difference_in_changes_between_members_as_percent_of_their_mean_size": 2.8}, "r²SCAN against HSE06": {"on_each_member's_sign": {"agree": 4, "disagree": 0}, "on_each_pair's_order": {"agree": 6, "disagree": 0}, "mean_difference": -0.162, "mean_absolute_difference_as_percent_of_the_mean_size": 6.5, "mean_absolute_difference_in_changes_between_members_as_percent_of_their_mean_size": 6.8}}}]}